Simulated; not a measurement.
{"formula": "Cs2TlCrI6", "space_group": "Fm-3m", "property": "altermagnetism and spin splitting", "method": {"name": "r²SCAN+U+rVV10 (U = 1 eV on Cr)", "program": "dft", "known_error": "Its classing of a given order agreed with a second analysis for all 137 antiferromagnets in our tests, so it is as sure as the calculated order and structure."}, "notes": ["In the calculated order, spins are opposed in half of the Cr–Cr pairs at 8.46 Å and in all at 11.97 Å. The real crystal's pattern can be another.", "The values leave out spin–orbit coupling.", "The remaining notes are on the crystal's structure and ground state.", "In our tests on five chlorides and bromides, the gap in r²SCAN with a U was up to 1.5 eV too narrow.", "With spin–orbit coupling a gap in r²SCAN+U+rVV10 is usually too narrow, so it needn't be nearer the real one than the gap without.", "r²SCAN+U+rVV10 can choose the wrong magnetic order, or give one to a crystal that really has none."], "caution": "The crystal's structure or ground state is in some doubt; see the notes after the results.", "values": {"is_altermagnet": false, "largest_spin_moment_within_a_sphere_μB": 3.27}, "structure": {"cell": {"a": 11.967}, "sites": [["Cs", "8c", 0.25, 0.25, 0.25], ["Tl", "4a", 0, 0, 0], ["Cr", "4b", 0.5, 0.5, 0.5], ["I", "24e", 0.2698, 0, 0]], "relaxed_in": "r²SCAN+U+rVV10 (U = 1 eV on Cr)", "starting_structure": "a calculated one from the Alexandria database"}, "ground_state": {"method": "r²SCAN+U+rVV10", "program": "dft", "energy_above_hull_meV_per_atom": 33, "magnetic_order": "antiferromagnetic"}, "notes_on_the_results": {"notes": ["It isn't an altermagnet, since a translation takes one spin's atoms to the other's, which makes the two spins' bands the same at every k-point. None of the orders that were searched is one.", "The remaining notes are on the crystal's structure and ground state.", "In its magnetic order, a distortion strains the crystal by up to 0.2%, which is averaged out in the structure that is given.", "The ground state's band edges weren't searched for again with spin–orbit coupling, so its gap with that may be too wide."]}}